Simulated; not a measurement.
{"formula": "LiHf2VF11", "space_group": "C2/m", "property": "magnetic ordering temperature, exchange couplings and magnons", "method": {"name": "r²SCAN+U (U = 1 eV on V) fit to collinear orders' energies, with a classical Monte Carlo", "program": "The DFT code and UppASD 6.0.2", "known_error": "On oxides and fluorides with a U it was mostly too low, and came within a quarter of the measured ordering temperature for 7 of 9 in our first test but only 1 of 11 in a second, where it gave 0.1 to 2 times the measured one, and it was far too high for a ferromagnetic iodide."}, "notes": ["The couplings are from the energies of collinear orders, with the relaxed crystal held. 10 runs were made, in cells of up to 30 atoms. The k-meshes have 24 to 30 points.", "They are fitted to E = −Σ J e·e over pairs of unit vectors, so a positive J favours parallel spins. There are 5 couplings, out to 8.8 Å, which take in those of longer bonds. They have as many terms as there are energies, so nothing tests the fit.", "The magnons are from linear spin-wave theory without anisotropy.", "The Curie–Weiss temperature is much rougher than an ordering temperature, and can have the wrong sign where couplings compete.", "A coupling's neighbours are the number of such pairs that an atom of its first site has, on average.", "With the same couplings, quantum spins S would have mean-field and Curie–Weiss temperatures (S + 1)/S times as large as these classical ones.", "With a U the couplings and magnons may still be too strong. Classical spins order too low, which can hide that in the temperature.", "The values leave out spin–orbit coupling.", "The remaining notes are on the crystal's structure and ground state.", "In our tests on five chlorides and bromides, the gap in r²SCAN with a U was up to 1.5 eV too narrow. We have tested no fluoride, whose gap may be several eV too narrow.", "r²SCAN+U can choose the wrong magnetic order, or give one to a crystal that really has none."], "values": {"neel_temperature_K": 1.4, "mean_field_temperature_K": 2.7, "curie_weiss_temperature_K": -3.0, "model_keeps_the_order": true, "magnon_bandwidth_meV": 0.49, "fastest_magnon_speed_km_per_s": 0.33, "slowest_magnon_speed_km_per_s": 0.07, "mean_spins_with_what_they_induce_μB": {"V": 3.0}, "chief_couplings": [{"pair": "V–V", "distance_Å": 5.54, "neighbours": 4, "spins": "opposed", "J_meV": -0.18}, {"pair": "V–V", "distance_Å": 6.64, "neighbours": 2, "spins": "parallel", "J_meV": -0.02}, {"pair": "V–V", "distance_Å": 7.75, "neighbours": 4, "spins": "parallel", "J_meV": 0.0}, {"pair": "V–V", "distance_Å": 7.78, "neighbours": 2, "spins": "opposed", "J_meV": -0.01}, {"pair": "V–V", "distance_Å": 8.77, "neighbours": 2, "spins": "opposed", "J_meV": 0.0}]}, "structure": {"cell": {"a": 8.874, "b": 6.64, "c": 7.778, "beta": 116.84}, "sites": [["Li", "2a", 0, 0, 0], ["Hf", "4i", 0.4886, 0, 0.2256], ["V", "2c", 0, 0, 0.5], ["F", "2d", 0, 0.5, 0.5], ["F", "4g", 0, 0.3255, 0], ["F", "4i", 0.2396, 0, 0.0985], ["F", "4i", 0.2594, 0, 0.6438], ["F", "8j", -0.0038, 0.2052, 0.2972]], "relaxed_in": "r²SCAN+U (U = 1 eV on V)", "starting_structure": "a guess, made by putting other elements into another crystal's structure, and relaxing or resizing it with learned potentials"}, "ground_state": {"method": "r²SCAN+U", "program": "dft", "energy_above_hull_meV_per_atom": 1, "magnetic_order": "antiferromagnetic"}, "notes_on_the_results": {"notes": ["All of one atom's couplings add up to: V +0.69 meV. In such a sum each counts as positive where it favours this order. In the model, parallel spins lie 0.74 meV per spin above this order, with the structure held.", "In the model this order is stable against every small turn, so no spiral, canting or other order lies lower."]}, "run_times": {"this_property": ["r²SCAN+U single point, 10 runs (30 atoms, spin-polarised): from 10 s to 30 s (both of those: 24 k-points) on 16 vCPUs, summing to 2.8 min.", "UppASD, classical Heisenberg Monte Carlo temperature scan with the model's ground state and spin waves (2 spins and 14 couplings per cell, supercells of some thousands of spins): 25 s on 16 vCPUs (AMD EPYC).", "Together these used 52 vCPU-minutes."]}}